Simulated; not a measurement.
{"formula": "MnH2C6O4S", "space_group": "C2/c", "property": "altermagnetism and spin splitting", "method": {"name": "r²SCAN+rVV10", "program": "dft", "known_error": "Its classing of a given order agreed with a second analysis for all 137 antiferromagnets in our tests, so it is as sure as the calculated order and structure."}, "notes": ["The remaining notes are on the crystal's structure and ground state.", "Without a U, the gap in r²SCAN+rVV10 of a compound with moments on an open d shell can be several times too narrow.", "r²SCAN+rVV10 can choose the wrong magnetic order, or give one to a crystal that really has none."], "values": {"is_altermagnet": false, "largest_spin_moment_within_a_sphere_μB": 4.13}, "structure": {"cell": {"a": 4.562, "b": 26.264, "c": 6.033, "beta": 110.16}, "sites": [["Mn", "4e", 0, 0.2228, 0.25], ["H", "8f", 0.2246, 0.4277, 0.9668], ["C", "8f", 0.071, 0.369, 0.1611], ["C", "8f", 0.1227, 0.4173, 0.0976], ["C", "8f", 0.1399, 0.3248, 0.0345], ["O", "8f", 0.0236, 0.2842, 0.4881], ["O", "8f", 0.1518, 0.1696, 0.0547], ["S", "4e", 0, 0.4624, 0.25]], "relaxed_in": "r²SCAN+rVV10", "starting_structure": "a measured one from the Crystallography Open Database"}, "ground_state": {"method": "r²SCAN+rVV10", "program": "dft", "energy_above_hull_meV_per_atom": 200, "magnetic_order": "antiferromagnetic"}, "notes_on_the_results": {"notes": ["In the calculated order, spins are parallel out to 3.41 Å, and opposed in all of the Mn–Mn pairs at 4.56 Å and in all at 4.59 Å. The real crystal's pattern can be another.", "It isn't an altermagnet, since a translation takes one spin's atoms to the other's, which makes the two spins' bands the same at every k-point. None of the orders that were searched is one."]}}